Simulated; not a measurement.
{"formula": "Rb2SiH2F4", "space_group": "C2/m", "property": "band gap under pressure", "method": {"name": "r²SCAN, from cells of slightly less and more volume with the shape and atoms relaxed, at 0 K", "program": "dft", "known_error": "In our tests of r²SCAN on nine mostly stiff crystals without moments, the gap's dE/d ln V was on average 1.0 eV from the measured one and its dE/dP 7 meV per GPa, though a soft crystal's error per GPa can be many times that."}, "notes": ["The remaining notes are on the crystal's structure and ground state.", "The gap in r²SCAN is typically 20 to 30% too narrow, by our tests."], "values": {"gap_slope_with_pressure_meV_per_GPa": 178, "gap_slope_with_log_volume_eV": -4.16, "least_direct_gap_slope_with_log_volume_eV": -4.21, "hydrostatic_bulk_modulus_GPa": 23.4}, "structure": {"cell": {"a": 9.933, "b": 5.711, "c": 4.707, "beta": 92.63}, "sites": [["Rb", "4i", 0.3418, 0, 0.2929], ["Si", "2a", 0, 0, 0], ["H", "4i", 0.1156, 0, 0.7993], ["F", "8j", 0.0828, 0.2187, 0.2024]], "relaxed_in": "r²SCAN", "starting_structure": "a calculated one from the Alexandria database"}, "ground_state": {"method": "r²SCAN", "program": "dft", "energy_above_hull_meV_per_atom": 6, "band_gap_eV": 7.02, "magnetic_order": "none"}, "notes_on_the_results": {"notes": ["With 2% less and more volume (steps of 0.02 in ln V), and the shape and atoms relaxed, the pressure changes by +0.51 and −0.43 GPa, which is a bulk modulus of 23.4 GPa. Each 1% of volume changes a by 0.40%, b by 0.13% and c by 0.51%, and the angles too.", "The r²SCAN gap changes by +83 meV when squeezed and by −83 meV when stretched, so dE/d ln V is −4.16 eV and dE/dP is 178.1 meV per GPa.", "The least direct gap changes by +86 meV when squeezed and by −82 meV when stretched, so its dE/d ln V is −4.21 eV and its dE/dP is 180.2 meV per GPa."]}, "run_times": {"this_property": ["r²SCAN relaxation in a fixed cell, 9 runs (9 atoms, 300 k-points): from 7 s (1 step) to 15 s (3 steps) on 16 vCPUs (Intel Xeon), summing to 1.7 min.", "r²SCAN single point with band energies, 3 runs (9 atoms, 72 k-points): from 12 s (bands at 80 k-points) to 15 s (bands at 69 k-points) on 4 vCPUs (Intel Xeon), summing to 41 s.", "Together these used 29 vCPU-minutes."]}}